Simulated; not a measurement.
{"formula": "CaMg2Pd2", "space_group": "I4/mmm", "property": "orbital make-up of the electronic states", "method": {"name": "r²SCAN, with Löwdin's projections of the states", "program": "our DFT code", "known_error": "In our tests on 61 crystals, our DFT code and VASP agreed within 0.05 eV on a centre and 1 point on a share nine times in ten, but another choice of orbitals often changes a share by 10 to 60% of itself, and typically moves a centre by 0.1 eV, or by 0.3 for an early metal's d and 0.7 for a metal's p."}, "notes": ["Our DFT code projects the states on free atoms' orbitals, made orthogonal by Löwdin's method, and our own script averages over energy, so counts and shares are approximate.", "A shell's centre is the mean energy of the middle 80% of its filled states, over all its element's atoms, and its marks are the means around their 10% and 90% points. Its count includes its share of the bonds, so a formally empty shell has one too.", "Energies are from the Fermi level, and states are counted down to −12 eV. A shell may have gaps between its marks, so its centre is a mean and needn't be a level. Weight in a distant band can pull a mark far out, and the centre too.", "Densities of states are of both spins, and are converged to about 5%, except beside narrow peaks and in dips. Those at the Fermi level are averaged over about 0.1 eV, so beside a steep edge they take in its tail.", "The empty d shell of Ca is projected on for the shares, and not for the counts.", "The d shell of Ca is wide enough to take in part of the neighbours' states, so its weight at the Fermi level can be too high."], "caution": "Some of these results are doubtful; see the notes after them.", "structure": {"cell": {"a": 4.19, "c": 11.867}, "sites": [["Ca", "2a", 0, 0, 0], ["Mg", "4d", 0, 0.5, 0.25], ["Pd", "4e", 0, 0, 0.3896]], "relaxed_in": "r²SCAN", "starting_structure": "a calculated one from the Alexandria database"}, "values": {"filled_shells": {"Pd 4d": {"electrons_per_atom": 9.7, "centre_eV": -3.02, "lower_mark_eV": -3.9, "upper_mark_eV": -2.1}}, "states_at_the_fermi_level_per_eV_per_atom": 0.34, "mean_states_per_eV_per_atom_in_ranges_from_the_fermi_level": {"−1.5 to 0 eV": 0.3, "−0.3 to 0 eV": 0.37, "0 to 0.3 eV": 0.36, "0 to 1.5 eV": 0.44}, "shares_at_the_fermi_level_percent": {"Ca 3d": 16, "Pd 4d": 13, "the rest": 71}, "states_at_the_fermi_level_per_eV_per_atom_of_its_element": {"Ca 3d": 0.27, "Pd 4d": 0.11}}, "ground_state": {"method": "r²SCAN", "program": "our DFT code", "energy_above_hull_meV_per_atom": 74, "magnetic_order": "none"}, "notes_on_the_results": {"notes": ["Within 1.5 eV of the Fermi level the density of states, per eV and atom and averaged over about 0.1 eV, is highest (0.52) at the upper end of that range. Within 1.5 eV of the Fermi level it is lowest (0.23) at −0.85 eV.", "The rest of the states lies in shells that aren't named, such as most elements' outer s, or in no orbital, as between the atoms. At the Fermi level it is so large that the named shells are a poor description. Most metals' empty p shells aren't projected on, so their neighbours' counts and shares take in part of that weight."]}, "run_times": {"this_property": ["Our DFT code, r²SCAN single point with density of states, 2 runs (5 atoms, 9×9×9 k-mesh, 17×17×17 k-mesh for the density of states): 10 s each on 16 vCPUs (AMD EPYC).", "Of these, the runs added for the analysis of the shells (methods run: r²SCAN) used 2.7 vCPU-minutes.", "Of these, the runs added for the analysis of the Fermi level (methods run: r²SCAN) used 2.7 vCPU-minutes.", "A calculation may also rest on runs that weren't added for it."]}}